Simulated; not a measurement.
{"formula": "Sc5RuRh4", "space_group": "P4/mmm", "property": "relaxed structure and formation energy", "method": {"name": "r²SCAN", "program": "dft", "known_error": "On alloys and other crystals with few anions or none in our tests, it missed measured formation enthalpies by 0.05 eV per atom and volumes by 1.5% on average. Its competing phases and elements may have used any of our builds. Put on one zero, their energies agreed within 0.13 meV per atom in nine of ten, but about one magnetic run in fifty ended in another state."}, "notes": ["A learned potential took the relaxation's first steps, and DFT finished it. No distortion of lower symmetry was looked for, except any that an order of spins or orbitals brings, so the crystal may be unstable against one.", "The hull is built from a list of measured and predicted phases of these elements, in the same method. Most of those were relaxed by a learned potential and then loosely by DFT, which in a few left the potential's cell as it was.", "In our tests the cohesive energies of 22 transition metals missed by 0.4 eV per atom on average, and a compound carries its elements' errors in proportion.", "The states at the Fermi level are averaged over about 0.1 eV.", "A label such as Sc1 counts that element's sites, in the structure's order.", "The formation energy is relative to hcp Sc (ferromagnetic in r²SCAN, unlike the real metal; the moments lower that metal by about 40 meV per Sc atom), hcp Ru and fcc Rh.", "Our list of phases has no other structure of this formula, so none was compared."], "structure": {"cell": {"a": 3.205, "c": 16.029}, "sites": [["Sc", "1a", 0, 0, 0], ["Sc", "2g", 0, 0, 0.2017], ["Sc", "2g", 0, 0, 0.4032], ["Ru", "1d", 0.5, 0.5, 0.5], ["Rh", "2h", 0.5, 0.5, 0.0998], ["Rh", "2h", 0.5, 0.5, 0.2988]], "relaxed_in": "r²SCAN", "before_relaxation": {"source": "a calculated one from the Open Quantum Materials Database", "space_group": "P4/mmm", "cell": {"a": 3.214, "c": 16.083}, "sites": [["Sc", "1a", 0, 0, 0], ["Sc", "2g", 0, 0, 0.2015], ["Sc", "2g", 0, 0, 0.4034], ["Ru", "1d", 0.5, 0.5, 0.5], ["Rh", "2h", 0.5, 0.5, 0.0998], ["Rh", "2h", 0.5, 0.5, 0.299]]}}, "values": {"formation_energy_eV_per_atom": -0.995, "energy_above_hull_meV_per_atom": 6, "cohesive_energy_eV_per_atom": 5.82, "band_gap_eV": 0.0, "states_at_fermi_level_per_eV_per_atom": 0.27, "unenhanced_sommerfeld_coefficient_mJ_per_K2_per_mol_of_atoms": 0.64, "density_g_per_cm3": 7.44, "volume_Å3_per_atom": 16.47, "magnetic_order": "none", "dimensions_of_bonding": 3, "is_polar": false, "nearest_neighbours_Å": {"Sc–Rh": 2.75, "Sc–Ru": 2.75}, "neighbours": {"Sc1": "8 Rh at 2.77 Å and 6 Sc (4 at 3.21 and 2 at 3.23 Å)", "Sc2": "8 Rh (4 at 2.75 and 4 at 2.79 Å) and 6 Sc (4 at 3.21 and 2 at 3.23 Å)", "Sc3": "4 Ru at 2.75 Å, 4 Rh at 2.82 Å and 6 Sc (1 at 3.10, 4 at 3.21 and 1 at 3.23 Å)", "Ru": "8 Sc at 2.75 Å, 4 Ru at 3.21 Å and 2 Rh at 3.23 Å", "Rh1": "8 Sc (4 at 2.77 and 4 at 2.79 Å) and 6 Rh (1 at 3.19, 1 at 3.20 and 4 at 3.21 Å)", "Rh2": "8 Sc (4 at 2.75 and 4 at 2.82 Å), 5 Rh (1 at 3.19 and 4 at 3.21 Å) and 1 Ru at 3.23 Å"}, "lowest_mixture_of_other_formulas": [{"formula": "Sc6RuRh5", "space_group": "Cmmm", "share_of_atoms": 0.6, "formation_energy_eV_per_atom": -1.016, "structure_is_from": "Alexandria"}, {"formula": "Sc4RuRh3", "space_group": "I4/mmm", "share_of_atoms": 0.4, "formation_energy_eV_per_atom": -0.98, "structure_is_by_analogy": true}], "energy_above_that_mixture_meV_per_atom": 6}, "notes_on_the_results": {"notes": ["The relaxed crystal is itself among the listed phases, one from OQMD.", "No lower state came from starting with parallel spins."]}, "run_times": {"relaxation_and_ground_state": ["The learned potential PET-MAD, first guess at the structure, which DFT may not use (10 atoms): 15 s on 4 vCPUs (AMD EPYC).", "r²SCAN single point, 5 runs (10 atoms): from 11 s (256 k-points, light settings) to 20 s (256 k-points, spin-polarised, light settings) on 4 vCPUs (AMD EPYC), summing to 85 s.", "r²SCAN relaxation (10 atoms, 256 k-points, 4 steps): 10 s on 16 vCPUs (AMD EPYC).", "r²SCAN single point with band energies (10 atoms, 288 k-points, bands at 145 k-points): 13 s on 16 vCPUs (AMD EPYC).", "Together these used 13 vCPU-minutes."]}}